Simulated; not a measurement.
{"formula": "In3GaO6", "space_group": "Ia-3", "property": "band gap under pressure", "method": {"name": "r²SCAN, from cells of slightly less and more volume with the shape and atoms relaxed, at 0 K", "program": "dft", "known_error": "In our tests of r²SCAN on nine mostly stiff crystals without moments, the gap's dE/d ln V was on average 1.0 eV from the measured one and its dE/dP 7 meV per GPa, though a soft crystal's error per GPa can be many times that."}, "notes": ["The remaining notes are on the crystal's structure and ground state.", "The gap of an oxide of Zn, Cd, In or tetravalent Sn in r²SCAN is often half the real one."], "caution": "The crystal's structure or ground state is in some doubt; see the notes after the results.", "structure": {"cell": {"a": 9.935}, "sites": [["In", "24d", 0.2864, 0, 0.25], ["Ga", "8a", 0, 0, 0], ["O", "48e", 0.0868, 0.1331, 0.6291]], "relaxed_in": "r²SCAN", "starting_structure": "an ordered model of a disordered alloy, made by putting other elements into a structure from the Materials Project or the Crystallography Open Database and relaxing it with the learned potential PET-OMat"}, "values": {"gap_slope_with_pressure_meV_per_GPa": 32.4, "gap_slope_with_log_volume_eV": -5.73, "least_direct_gap_slope_with_log_volume_eV": -5.85, "hydrostatic_bulk_modulus_GPa": 177}, "ground_state": {"method": "r²SCAN", "program": "dft", "energy_above_hull_meV_per_atom": 39, "band_gap_eV": 1.78, "magnetic_order": "none"}, "notes_on_the_results": {"notes": ["With 2% less and more volume (steps of 0.02 in ln V), and the shape and atoms relaxed, the pressure changes by +3.71 and −3.37 GPa, which is a bulk modulus of 177 GPa.", "The r²SCAN gap changes by +115 meV when squeezed and by −114 meV when stretched, so dE/d ln V is −5.73 eV and dE/dP is 32.4 meV per GPa.", "The least direct gap changes by +118 meV when squeezed and by −116 meV when stretched, so its dE/d ln V is −5.85 eV and its dE/dP is 33.0 meV per GPa.", "The remaining notes are on the crystal's structure and ground state.", "Another structure of this formula, one from Alexandria in space group R-3, lies 19 meV per atom below the crystal."]}, "run_times": {"this_property": ["r²SCAN relaxation in a fixed cell, 3 runs (40 atoms, 5×5×5 k-mesh): from 9 s (2 steps) to 18 s (4 steps) on 16 vCPUs (AMD EPYC), summing to 44 s.", "r²SCAN single point with band energies, 3 runs (40 atoms, 3×3×3 k-mesh): from 8 s (bands at 10 k-points) to 8 s (bands at 9 k-points) on 16 vCPUs (AMD EPYC), summing to 24 s.", "Together these used 18 vCPU-minutes."]}}